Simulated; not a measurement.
{"formula": "Bi4GeTe7", "space_group": "P-3m1", "property": "surface energy and band edges", "of": {"face": "(0 0 0 1)", "terminations": ["Te, with Bi at 1.73 Å, Te at 3.79 Å and Bi at 5.84 Å beneath it as cut", "Te, with Bi at 1.73 Å, Te at 3.81 Å and Ge at 5.45 Å beneath it as cut"]}, "method": {"name": "r²SCAN+rVV10 on a slab, with HSE06 for the band edges that are marked so", "program": "dft", "known_error": "In our tests on ten faces, ionisation energies were on average 0.4 eV off in HSE06 and 0.8 in r²SCAN, and up to 1.1 and 1.7 too low (MgO), and seven faces' affinities 0.3 and 0.4 eV off on average, and up to 0.9 and 1.2; the surface energy is untested."}, "notes": ["Layers, chains or molecules can stay where the learned potential left them, with forces under the limit, so the outer atoms' moves are unsure.", "The cut breaks no bond between nearest neighbours.", "The slab's two sides differ, so its energy and stress are their means, and any pair of numbers is in the order of the terminations.", "The slab is bare and stoichiometric. A learned potential (PET-OMat) chose its cut and starting positions, from which r²SCAN+rVV10 relaxed it, with its middle held. A reconstruction may have been missed.", "The remaining notes are on the crystal's structure and ground state.", "Without spin–orbit coupling, the gap in r²SCAN+rVV10 of a compound of Pb, Bi or Po can be far wider than the real one, as it is in PbTe and Bi₂Te₃.", "With spin–orbit coupling a gap in r²SCAN+rVV10 is usually too narrow, so it needn't be nearer the real one than the gap without."], "caution": "Some of these results are doubtful; see the notes after them.", "structure": {"cell": {"a": 4.359, "c": 24.436}, "sites": [["Bi", "2d", "1/3", "2/3", 0.1523], ["Bi", "2d", "1/3", "2/3", 0.4159], ["Ge", "1a", 0, 0, 0], ["Te", "1b", 0, 0, 0.5], ["Te", "2c", 0, 0, 0.2231], ["Te", "2d", "1/3", "2/3", 0.6549], ["Te", "2d", "1/3", "2/3", 0.9329]], "relaxed_in": "r²SCAN+rVV10", "starting_structure": "a calculated one from the Materials Project", "slab": {"atoms": 24, "thickness_A": 48.9, "surface_cell": {"a": 4.36, "b": 4.36, "gamma": 120.0}}}, "values": {"mean_surface_energy_J_per_m2": 0.15, "cleavage_energy_meV_per_A2": 19.1, "ionisation_energy_eV": [5.11, 5.08], "electron_affinity_eV": [4.32, 4.29], "ionisation_energy_hse06_eV": [5.22, 5.19], "electron_affinity_hse06_eV": [4.27, 4.23], "mean_tensile_surface_stress_averaged_over_directions_N_per_m": 0.2, "outer_atoms_move_out_from_slab_middle_A": [{"Te": 0.01}, {"Te": 0.0}]}, "ground_state": {"method": "r²SCAN+rVV10", "program": "dft", "energy_above_hull_meV_per_atom": 11, "magnetic_order": "none"}, "notes_on_the_results": {"notes": ["The values leave out spin–orbit coupling, which takes the crystal's gap from 0.79 to 0.00 eV, and can move both band edges. If it inverts the bands, the real face may have states that cross the gap."]}, "run_times": {"this_property": ["The learned potential PET-OMat, screening and relaxations of candidate slabs (at most 128 atoms, 14 faces): 3.7 min on 16 vCPUs (Intel Xeon).", "r²SCAN+rVV10 single point, 2 runs (24 atoms, 49 k-points, cell with vacuum): 54 to 79 s each on 16 vCPUs (Intel Xeon).", "r²SCAN+rVV10 single point, 3 runs (12 atoms): from 15 s (98 k-points) to 41 s (49 k-points, cell with vacuum) on 4 vCPUs (AMD EPYC), summing to 80 s.", "r²SCAN+rVV10 relaxation in a fixed cell, 2 runs (36 k-points, cell with vacuum): 86 s (12 atoms, 5 steps) and 2.5 min (24 atoms, 4 steps) on 16 vCPUs.", "r²SCAN+rVV10 single point with band energies (24 atoms, 49 k-points, bands at 16 k-points, cell with vacuum): 68 s on 16 vCPUs (AMD EPYC).", "r²SCAN+rVV10 single point with band energies, 2 runs (12 atoms, bands at 1 k-point): 12 s (36 k-points) and 17 s (98 k-points) on 4 vCPUs (AMD EPYC).", "HSE06 single point with band energies (12 atoms, 36 k-points, bands at 5 k-points): 81 s on 16 vCPUs (AMD EPYC).", "HSE06 single point (12 atoms, 16 k-points, cell with vacuum): 69 s on 16 vCPUs (Intel Xeon).", "Together these used 3.7 vCPU-hours."]}}